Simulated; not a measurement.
{"formula": "CoPt5Cu4", "space_group": "P4/mmm", "property": "relaxed structure and formation energy", "method": {"name": "r²SCAN", "program": "our DFT code", "known_error": "On magnetic metals in our tests, it missed measured formation enthalpies by 0.08 eV per atom and volumes by 2% on average. Its competing phases and elements may have used any of our builds. Put on one zero, their energies agreed within 0.13 meV per atom in nine of ten, but about one magnetic run in fifty ended in another state."}, "notes": ["A learned potential took the relaxation's first steps, and DFT finished it. No distortion of lower symmetry was looked for, except any that an order of spins or orbitals brings, so the crystal may be unstable against one.", "The values with spin–orbit coupling rest on a further run, with no atom moved and the spins started along c. All the others leave it out. In our tests on six compounds, our DFT code and VASP differed by 0.01 eV per atom on average in the coupling's effect on the formation energy.", "The hull is built from a list of measured and predicted phases of these elements, in the same method. Most of those were relaxed by a learned potential and then loosely by DFT, which in a few left the potential's cell as it was.", "In our tests the cohesive energies of 22 transition metals missed by 0.4 eV per atom on average, and a compound carries its elements' errors in proportion.", "The states at the Fermi level are averaged over about 0.1 eV.", "A label such as Pt1 counts that element's sites, in the structure's order.", "The formation energy is relative to ferromagnetic fcc Co (lower in r²SCAN than its usual form), fcc Pt and fcc Cu.", "Our list of phases has no other structure of this formula, so none was compared.", "r²SCAN puts the magnetic metals Cr, Fe and Co too low in energy beside many of their compounds, so one that has been made can seem unstable, most of all where that element is among its competing phases. In our tests, the formation energies of CoSb, Co₂P, Zr₂Co, HfCo₂, FeGe, FeSi and Cr₃Si lay about 0.1 to 0.2 eV per atom above measured ones, but those of Pt's alloys with Cr or Fe (CrPt₃, FePt, FePt₃ and Fe₃Pt) lay about as far below.", "r²SCAN can give a metal moments that are too large, or that the real one lacks, and can choose the wrong order."], "caution": "Some of these results are doubtful; see the notes after them.", "structure": {"cell": {"a": 2.738, "c": 17.947}, "sites": [["Co", "1a", 0, 0, 0], ["Pt", "1d", 0.5, 0.5, 0.5], ["Pt", "2h", 0.5, 0.5, 0.0991], ["Pt", "2h", 0.5, 0.5, 0.3001], ["Cu", "2g", 0, 0, 0.2008], ["Cu", "2g", 0, 0, 0.4001]], "relaxed_in": "r²SCAN", "before_relaxation": {"source": "a calculated one from the Alexandria database", "space_group": "P4/mmm", "cell": {"a": 2.771, "c": 18.014}, "sites": [["Co", "1a", 0, 0, 0], ["Pt", "1d", 0.5, 0.5, 0.5], ["Pt", "2h", 0.5, 0.5, 0.0977], ["Pt", "2h", 0.5, 0.5, 0.2997], ["Cu", "2g", 0, 0, 0.1999], ["Cu", "2g", 0, 0, 0.3999]]}}, "values": {"formation_energy_eV_per_atom": -0.161, "energy_above_hull_meV_per_atom": 18, "cohesive_energy_eV_per_atom": 5.03, "band_gap_eV": 0.0, "states_at_fermi_level_per_eV_per_atom": 0.65, "unenhanced_sommerfeld_coefficient_mJ_per_K2_per_mol_of_atoms": 1.53, "density_g_per_cm3": 15.9, "volume_Å3_per_atom": 13.46, "magnetic_order": "ferromagnetic", "kind_of_order_is_decided_in_this_method": false, "net_moment_μB_per_formula_unit": 2.84, "formation_energy_with_spin_orbit_eV_per_atom": -0.147, "band_gap_with_spin_orbit_eV": 0.0, "states_at_fermi_level_with_spin_orbit_per_eV_per_atom": 0.69, "dimensions_of_bonding": 3, "is_polar": false, "nearest_neighbours_Å": {"Co–Pt": 2.63, "Pt–Cu": 2.63}, "neighbours": {"Co": "8 Pt at 2.63 Å and 4 Co at 2.74 Å [cuboctahedron]", "Pt1": "8 Cu at 2.64 Å and 4 Pt at 2.74 Å [cuboctahedron]", "Pt2": "4 Co at 2.63 Å, 4 Cu at 2.66 Å and 4 Pt at 2.74 Å [cuboctahedron]", "Pt3": "8 Cu (4 at 2.63 and 4 at 2.64 Å) and 4 Pt at 2.74 Å [cuboctahedron]", "Cu1": "8 Pt (4 at 2.63 and 4 at 2.66 Å) and 4 Cu at 2.74 Å [cuboctahedron]", "Cu2": "8 Pt at 2.64 Å and 4 Cu at 2.74 Å [cuboctahedron]"}, "shortest_distances_of_other_pairs_Å": {"Co–Cu": 3.6}, "lowest_mixture_of_other_formulas": [{"formula": "PtCu", "space_group": "R-3m", "share_of_atoms": 0.6, "formation_energy_eV_per_atom": -0.184, "structure_is_from": "the Materials Project"}, {"formula": "CoPt2Cu", "space_group": "P4/mmm", "share_of_atoms": 0.4, "formation_energy_eV_per_atom": -0.17, "structure_is_from": "Alexandria"}], "energy_above_that_mixture_meV_per_atom": 18}, "notes_on_the_results": {"notes": ["The magnetic order is undecided, since the lowest states are too close to rank with confidence."]}, "run_times": {"relaxation_and_ground_state": ["The learned potential PET-OMat, first guess at the structure, which DFT may not use (10 atoms): 7 s on 4 vCPUs (AMD EPYC).", "Our DFT code, r²SCAN single point, 11 runs: from 13 s (10 atoms, 242 k-points, light settings) to 74 s (10 atoms, 676 k-points, spin-polarised) on 4 vCPUs (AMD EPYC), summing to 6.7 min.", "Our DFT code, r²SCAN single point, 8 runs (spin-polarised): from 22 s (20 atoms, 162 k-points, light settings) to 81 s (40 atoms, 64 k-points, light settings) on 16 vCPUs (AMD EPYC), summing to 7.1 min.", "Our DFT code, r²SCAN relaxation, 3 runs (spin-polarised): from 21 s (10 atoms, 676 k-points, 4 steps) to 62 s (20 atoms, 338 k-points, 4 steps) on 16 vCPUs (AMD EPYC), summing to 1.8 min.", "Our DFT code, r²SCAN single point with band energies (10 atoms, 676 k-points, bands at 198 k-points, spin-polarised): 28 s on 16 vCPUs (AMD EPYC).", "Our DFT code, r²SCAN single point with density of states (10 atoms, 162 k-points, 1,296-point k-mesh for the density of states, spin-polarised): 16 s on 16 vCPUs (AMD EPYC).", "Our DFT code, r²SCAN+SOC single point with density of states (10 atoms, 162 k-points, 1,296-point k-mesh for the density of states): 53 s on 16 vCPUs (AMD EPYC).", "Together these used 3.2 vCPU-hours."]}}